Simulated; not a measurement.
{"formula": "RbLiP2O6", "space_group": "Fdd2", "property": "electric field gradients and quadrupole couplings", "method": {"name": "r²SCAN", "program": "dft", "known_error": "In our tests on 74 crystals, 83 quadrupole couplings of various elements lay typically 10% from the measured ones, and within 25% four times in five, though small ones can be far off."}, "notes": ["The gradients are for atoms at rest. Vzz is the tensor's principal value of largest size. A coupling is the size of eQVzz/h, for the isotope's tabulated quadrupole moment Q (Stone, IAEA, INDC(NDS)-0833, 2021). A site's number counts its element's sites in the structure's order.", "The remaining notes are on the crystal's structure and ground state.", "The gap in r²SCAN is typically 20 to 30% too narrow, by our tests."], "structure": {"cell": {"a": 18.474, "b": 19.194, "c": 13.001}, "sites": [["Rb", "16b", 0.0034, 0.1294, 0], ["Rb", "16b", 0.12, 0.2735, 0.7664], ["Li", "16b", 0.0226, 0.0908, 0.2735], ["Li", "16b", 0.1022, 0.0116, 0.7971], ["P", "16b", 0.0143, 0.3431, 0.9883], ["P", "16b", 0.0202, 0.3868, 0.2079], ["P", "16b", 0.0808, 0.2479, 0.2477], ["P", "16b", 0.1199, 0.4732, 0.7147], ["O", "16b", 0.0164, 0.304, 0.2285], ["O", "16b", 0.025, 0.3893, 0.8983], ["O", "16b", 0.0348, 0.391, 0.0857], ["O", "16b", 0.0487, 0.1792, 0.2235], ["O", "16b", 0.0512, 0.2743, 0.9937], ["O", "16b", 0.0532, 0.0855, 0.7292], ["O", "16b", 0.057, 0.4319, 0.6778], ["O", "16b", 0.0714, 0.1682, 0.5085], ["O", "16b", 0.0844, 0.4174, 0.2594], ["O", "16b", 0.0875, 0.259, 0.3704], ["O", "16b", 0.1013, 0.0201, 0.9461], ["O", "16b", 0.1086, 0.0296, 0.2916]], "relaxed_in": "r²SCAN", "starting_structure": "a measured one from the Crystallography Open Database"}, "values": {"sites": {"Rb1": {"Vzz_1e21_V_per_m2": 3.51, "asymmetry": 0.19, "isotope": "87Rb", "quadrupole_coupling_size_MHz": 11.3, "highest_NQR_line_MHz": 5.7}, "Rb2": {"Vzz_1e21_V_per_m2": -2.44, "asymmetry": 0.78, "isotope": "87Rb", "quadrupole_coupling_size_MHz": 7.89, "highest_NQR_line_MHz": 4.32}, "Li1": {"Vzz_1e21_V_per_m2": -0.051, "asymmetry": 0.37, "Vzz_axis": "towards a neighbouring O", "isotope": "7Li", "quadrupole_coupling_size_MHz": 0.05, "highest_NQR_line_MHz": 0.025}, "Li2": {"Vzz_1e21_V_per_m2": 0.074, "asymmetry": 0.57, "Vzz_axis": "at 62° to its shortest bond (to O)", "isotope": "7Li", "quadrupole_coupling_size_MHz": 0.071, "highest_NQR_line_MHz": 0.037}, "P1": {"Vzz_1e21_V_per_m2": -8.63, "asymmetry": 0.52}, "P2": {"Vzz_1e21_V_per_m2": -8.1, "asymmetry": 0.66}, "P3": {"Vzz_1e21_V_per_m2": -8.52, "asymmetry": 0.48}, "P4": {"Vzz_1e21_V_per_m2": -8.29, "asymmetry": 0.63}, "O1": {"Vzz_1e21_V_per_m2": 12.8, "asymmetry": 0.41, "isotope": "17O", "quadrupole_coupling_size_MHz": 7.93, "highest_NQR_line_MHz": 2.31}, "O2": {"Vzz_1e21_V_per_m2": 7.83, "asymmetry": 0.07, "isotope": "17O", "quadrupole_coupling_size_MHz": 4.85, "highest_NQR_line_MHz": 1.45}, "O3": {"Vzz_1e21_V_per_m2": 13.1, "asymmetry": 0.43, "isotope": "17O", "quadrupole_coupling_size_MHz": 8.13, "highest_NQR_line_MHz": 2.36}, "O4": {"Vzz_1e21_V_per_m2": 7.8, "asymmetry": 0.2, "isotope": "17O", "quadrupole_coupling_size_MHz": 4.83, "highest_NQR_line_MHz": 1.44}, "O5": {"Vzz_1e21_V_per_m2": 7.88, "asymmetry": 0.21, "isotope": "17O", "quadrupole_coupling_size_MHz": 4.88, "highest_NQR_line_MHz": 1.45}, "O6": {"Vzz_1e21_V_per_m2": 7.63, "asymmetry": 0.15, "isotope": "17O", "quadrupole_coupling_size_MHz": 4.72, "highest_NQR_line_MHz": 1.41}, "O7": {"Vzz_1e21_V_per_m2": 7.86, "asymmetry": 0.11, "isotope": "17O", "quadrupole_coupling_size_MHz": 4.87, "highest_NQR_line_MHz": 1.46}, "O8": {"Vzz_1e21_V_per_m2": 13.6, "asymmetry": 0.46, "isotope": "17O", "quadrupole_coupling_size_MHz": 8.39, "highest_NQR_line_MHz": 2.42}, "O9": {"Vzz_1e21_V_per_m2": 7.58, "asymmetry": 0.19, "isotope": "17O", "quadrupole_coupling_size_MHz": 4.69, "highest_NQR_line_MHz": 1.4}, "O10": {"Vzz_1e21_V_per_m2": 13.7, "asymmetry": 0.35, "isotope": "17O", "quadrupole_coupling_size_MHz": 8.46, "highest_NQR_line_MHz": 2.48}, "O11": {"Vzz_1e21_V_per_m2": 7.85, "asymmetry": 0.25, "isotope": "17O", "quadrupole_coupling_size_MHz": 4.86, "highest_NQR_line_MHz": 1.44}, "O12": {"Vzz_1e21_V_per_m2": 7.97, "asymmetry": 0.14, "isotope": "17O", "quadrupole_coupling_size_MHz": 4.93, "highest_NQR_line_MHz": 1.47}}}, "ground_state": {"method": "r²SCAN", "program": "dft", "energy_above_hull_meV_per_atom": 0, "magnetic_order": "none"}, "run_times": {"this_property": ["r²SCAN single point with electric field gradients (80 atoms, 32 k-points): 47 s on 16 vCPUs (AMD EPYC)."]}}